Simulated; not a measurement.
{"formula": "K3YPu2S6", "space_group": "C2/m", "property": "refractive index and optical absorption", "method": {"name": "r²SCAN+rVV10 by independent particles, moved to HSE06's gap, without excitons, local fields, phonons or spin–orbit coupling", "program": "dft", "known_error": "We have no test on magnets, and in our tests on 54 other crystals with direct gaps over 1.2 eV, it missed the refractive index measured below the gap by 3% on average."}, "notes": ["Spin–orbit coupling, which is left out, splits a partly filled f shell, and may change the gap and this spectrum markedly.", "The onsets share the error of HSE06's gap. We have no test on such magnets, and in our tests on four magnetic dioxides of actinides HSE06 missed the measured gap by 0.3 eV on average.", "The remaining notes are on the crystal's structure and ground state.", "A partly filled 5f shell has several states in r²SCAN, and a calculation can end in one that is up to 0.1 eV per atom above the lowest, with another gap and another ranking of the magnetic orders.", "r²SCAN puts the filled 5f levels of plutonium too high and the empty ones too low, so the real gap may be much wider than r²SCAN's.", "With spin–orbit coupling a gap in r²SCAN+rVV10 is usually too narrow, so it needn't be nearer the real one than the gap without.", "r²SCAN+rVV10 can choose the wrong magnetic order, or give one to a crystal that really has none."], "caution": "Some of these results are doubtful; see the notes after them.", "structure": {"cell": {"a": 7.105, "b": 12.308, "c": 7.614, "beta": 108.06}, "sites": [["K", "2a", 0, 0, 0], ["K", "4g", 0, 0.3327, 0], ["Y", "2d", 0, 0.5, 0.5], ["Pu", "4h", 0, 0.1666, 0.5], ["S", "4i", 0.2403, 0, 0.7057], ["S", "8j", 0.2327, 0.3359, 0.7056]], "relaxed_in": "r²SCAN+rVV10", "starting_structure": "a calculated one from the Alexandria database"}, "values": {"refractive_index_at_long_wavelengths": 2.13, "electronic_permittivity": 4.53, "refractive_index_at_589_nm": 2.23, "refractive_index_at_589_nm_by_polarisation": {"perpendicular to the ab plane": 2.07, "along a": 2.29, "along b": 2.32}, "birefringence_at_long_wavelengths": 0.184, "birefringence_at_589_nm": 0.252, "abbe_number": null, "onset_of_direct_absorption_at_1_per_μm_eV": 2.69, "onset_above_band_gap_eV": 0.05, "onset_of_direct_absorption_at_10_per_μm_eV": 3.42, "direct_absorption_at_589_nm_per_μm": 0, "efficiency_of_an_ideal_solar_cell_0.5_μm_thick_by_direct_absorption_percent": 8.0}, "ground_state": {"method": "r²SCAN+rVV10", "program": "dft", "energy_above_hull_meV_per_atom": 0, "magnetic_order": "antiferromagnetic"}, "notes_on_the_results": {"notes": ["Every transition is moved up by 1.78 eV, which makes the least direct gap 2.69 eV, as in HSE06. The band gap in HSE06 is 2.64 eV, and without phonons nothing is absorbed between the two.", "The transition across r²SCAN+rVV10's least direct gap is forbidden or nearly so: its Kane energy 2|p|²/m is under 0.01 eV. The first transition at that point whose mean Kane energy is 1 eV or more lies 2.01 eV higher.", "Some polarisation reaches 1 per μm at 2.69 eV, and at 2.99 eV all of them do, a spread of 0.30 eV. The first polarisation lies along b and the last nearly perpendicular to the ab plane, 90° apart. In between, the strongest absorption falls back to 1.6 per μm, at 2.79 eV.", "Up to 10 eV, the mean ε₂, smoothed by 0.1 eV, has peaks of 2.3 at 4.9 eV, 4.7 at 7.1 eV and 6.4 at 9.0 eV.", "The mean index rises by 0.1080 from 656 to 486 nm, for an Abbe number of 11.4, which doesn't count, since the crystal absorbs at or near those wavelengths.", "Sunlight (AM1.5G) offers 4.6 mA/cm² above the band gap of 2.64 eV, of which a film 500 nm thick on a mirror, with no reflection at its front, absorbs 3.7. With only the radiative loss of a perfect absorber with that gap, a film's efficiency would be 8.0%. That is as uncertain as the absorption near the edge.", "The shift exceeds the gap that it corrects, so the strength of the absorption near the edge is uncertain. Where that absorption is strong, the index is uncertain too, even at long wavelengths. In a magnet one shift for all transitions is crude, and those within an ion's own shell, which colour many such crystals, are missing. Its magnetic order, with its orbitals, has less symmetry than the given structure, and so adds to any difference between polarisations. Domains, or warmth, would average that part out. With Pu, spin–orbit coupling could lower the edge by anything from almost nothing to about 1.2 eV, and no value from this spectrum is corrected for that. If p, d or f levels of Pu form a band edge, spin–orbit coupling mixes them, which can brighten a weak or forbidden transition, though not one that parity forbids, and can shrink the spread between polarisations. r²SCAN+rVV10 misplaces the f levels of Pu, so the transitions from or to them are unreliable.", "The remaining notes are on the crystal's structure and ground state.", "The ground state's moments on plutonium are the spins alone, without the orbital moments that spin–orbit coupling brings. The real moments on plutonium, and their order, may be quite different, or they may vanish.", "In its magnetic order, a distortion shifts atoms by up to 0.01 Å, which is averaged out in the structure that is given.", "The ground state's band edges weren't searched for again with spin–orbit coupling, so its gap with that may be too wide."]}, "run_times": {"this_property": ["HSE06 single point with band energies, with its SCF unconverged, 2 runs (48 atoms, 4 k-points, bands at 5 k-points, spin-polarised): 8.3 to 11 min each on 32 vCPUs (Intel Xeon).", "PBEsol+U single point, 2 runs (48 atoms, 3 k-points, spin-polarised): 75 s to 13 min each on 4 vCPUs (Intel Xeon).", "PBEsol+U search for the lowest filling of the orbitals (48 atoms, 3 k-points, spin-polarised, light settings): 3.7 min on 16 vCPUs (Intel Xeon).", "HSE06 single point with band energies (48 atoms, 4 k-points, bands at 5 k-points, spin-polarised): 54 min on 32 vCPUs (Intel Xeon).", "r²SCAN+rVV10 single point with independent-particle optics (48 atoms, 48 k-points, 342 empty bands, k·p interpolation between the k-points, spin-polarised): 1.7 h on 32 vCPUs (Intel Xeon).", "r²SCAN+rVV10 single point with independent-particle optics (48 atoms, 48 k-points, 1 k-point for the optics, 188 empty bands, spin-polarised): 5.3 min on 16 vCPUs (AMD EPYC).", "Together these used 96 vCPU-hours."]}}